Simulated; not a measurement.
{"series": "desorption of a radical, as the reaction changes (crystal: GaAs; face: (001)-c(4×4)β; cover of the other sites: none; other atom's group: nothing; at a surface As atom)", "what_changes": "the reaction", "about": "These values are gathered from the members' own records, and the series may have further members that aren't given here. A pair of members is compared in the methods that have both. The methods disagree on it if two put it in opposite orders, each by more than any stated margin, and it's otherwise too close to tell if one is within that margin. Signs are counted likewise. A percentage is null where the mean size is within the margin. Agreement between methods doesn't show that they're right.", "quantities": [{"quantity": "the desorption energy, in eV", "methods_and_checks": ["Plane-wave PAW DFT on slabs in the DFT code, with no zero-point terms. A learned potential proposed the structures, r²SCAN+rVV10 converged them, and any other method is a single point on those. Too few measurements were found to check this sort of step. Against the measured barrier to methyl's desorption from GaAs(001), whose face and coverage needn't be ours, r²SCAN+rVV10 was 0.37 eV too low (19% of its size). On the same structures the error was 0.26 eV (13%) in HSE06-D3(BJ), 0.36 eV (18%) in rev-vdW-DF2, 0.74 eV (38%) in RPBE. RPBE has no dispersion term, so can put a state that dispersion binds, as it does a large adsorbed molecule, far too high. The methods' agreement is therefore also counted without it."], "members": [{"member": "CH₃* → CH₃(g)", "r²SCAN+rVV10": 1.17, "HSE06-D3(BJ)": 1.26, "rev-vdW-DF2": 1.34, "RPBE": 0.92}, {"member": "Cl* → Cl(g)", "note": "Its own record lists a doubt.", "r²SCAN+rVV10": 1.94, "HSE06-D3(BJ)": 1.92, "rev-vdW-DF2": 1.98, "RPBE": 1.56}, {"member": "C₂H₅* → C₂H₅(g)", "r²SCAN+rVV10": 1.17, "HSE06-D3(BJ)": 1.29, "rev-vdW-DF2": 1.32, "RPBE": 0.67}, {"member": "H* → H(g)", "note": "Its own record lists a doubt.", "r²SCAN+rVV10": 1.74, "HSE06-D3(BJ)": 1.68, "rev-vdW-DF2": 1.71, "RPBE": 1.51}], "agreement": {"margin": 0.03, "all methods but RPBE": {"on_each_member's_sign": {"agree": 4, "disagree": 0}, "on_each_pair's_order": {"agree": 5, "disagree": 0, "too_close_to_tell": 1}}, "all methods": {"on_each_member's_sign": {"agree": 4, "disagree": 0}, "on_each_pair's_order": {"agree": 5, "disagree": 0, "too_close_to_tell": 1}}, "HSE06-D3(BJ) against r²SCAN+rVV10": {"on_each_member's_sign": {"agree": 4, "disagree": 0}, "on_each_pair's_order": {"agree": 5, "disagree": 0, "too_close_to_tell": 1}, "mean_difference": 0.0325, "mean_absolute_difference_as_percent_of_the_mean_size": 4.8, "mean_absolute_difference_in_changes_between_members_as_percent_of_their_mean_size": 22.6}, "rev-vdW-DF2 against r²SCAN+rVV10": {"on_each_member's_sign": {"agree": 4, "disagree": 0}, "on_each_pair's_order": {"agree": 5, "disagree": 0, "too_close_to_tell": 1}, "mean_difference": 0.0825, "mean_absolute_difference_as_percent_of_the_mean_size": 6.5, "mean_absolute_difference_in_changes_between_members_as_percent_of_their_mean_size": 24.7}, "RPBE against r²SCAN+rVV10": {"on_each_member's_sign": {"agree": 4, "disagree": 0}, "on_each_pair's_order": {"agree": 5, "disagree": 0, "too_close_to_tell": 1}, "mean_difference": -0.34, "mean_absolute_difference_as_percent_of_the_mean_size": 22.6, "mean_absolute_difference_in_changes_between_members_as_percent_of_their_mean_size": 32.6}}}]}